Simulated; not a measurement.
{"formula": "IrGa", "space_group": "Pm-3m", "property": "phonon spectrum", "method": {"name": "harmonic phonons by finite displacements in r²SCAN", "program": "The DFT code for the forces and phonopy 4.13 for the interpolation, with our own scripts for the force constants and sums", "known_error": "In our tests on crystals that r²SCAN makes metals without moments, the entropy at 298 K was typically 2% from the measured one and at worst 13% too low (13 crystals), the highest optical frequency at Γ, without any longitudinal shift, typically 4% and at worst 14% (14), and the zone's boundary wasn't tested."}, "notes": ["The force constants are from frozen waves at 10 distinct wavevectors, on a superlattice that is at least 12 Å across.", "The electrons are smeared by 0.15 eV, which weakens any anomaly that comes from the Fermi surface.", "The sums over the modes are given whether or not the crystal survives to each temperature, and leave out anharmonicity, thermal expansion and the electrons' part.", "The k-points can move a metal's low modes far: in our tests a denser mesh raised one by half in one metal, and made a large imaginary one real in another.", "An instability that the Fermi surface causes between the calculated wavevectors could be missed, as could a weak one to a uniform strain.", "The Debye temperature is that of a Debye spectrum with the same mean frequency, and can lie far from the usual one, which rests on the sound waves.", "The dispersion's lines are in the reciprocal axes of the conventional cell, and run from Γ up to the wave that doubles the primitive cell. A point with * is interpolated, which is least sure for the lowest branches, and can make a real mode imaginary.", "The values leave out spin–orbit coupling.", "The remaining notes are on the crystal's structure and ground state.", "A real form can lie above another if it is made at high pressure or temperature. DFT can also misrank two forms, as r²SCAN puts rutile above anatase, and hcp Co above bcc."], "structure": {"cell": {"a": 3.026}, "sites": [["Ir", "1a", 0, 0, 0], ["Ga", "1b", 0.5, 0.5, 0.5]], "relaxed_in": "r²SCAN", "starting_structure": "a measured one from the Crystallography Open Database"}, "values": {"has_imaginary_modes": false, "highest_frequency_cm-1": 255, "optical_frequencies_at_gamma_cm-1": [176, 176, 176], "frequencies_at_zone_boundary_cm-1": {"X": [80, 80, 161, 168, 168, 255], "M": [98, 108, 108, 148, 226, 226], "R": [141, 141, 141, 208, 208, 208]}, "dispersion_cm-1": {"(ζ, 0, 0)": {"ζ = 0": [0, 0, 0, 176, 176, 176], "ζ = 1/8*": [30, 30, 62, 175, 175, 193], "ζ = 1/4": [55, 55, 112, 172, 172, 225], "ζ = 3/8*": [74, 74, 147, 170, 170, 248], "ζ = 1/2": [80, 80, 161, 168, 168, 255]}, "(ζ, ζ, 0)": {"ζ = 0": [0, 0, 0, 176, 176, 176], "ζ = 1/8*": [41, 49, 78, 173, 186, 195], "ζ = 1/4": [72, 81, 123, 165, 202, 216], "ζ = 3/8*": [91, 97, 123, 154, 218, 221], "ζ = 1/2": [98, 108, 108, 148, 226, 226]}, "(ζ, ζ, ζ)": {"ζ = 0": [0, 0, 0, 176, 176, 176], "ζ = 1/8*": [57, 57, 88, 184, 184, 195], "ζ = 1/4": [98, 98, 121, 195, 195, 203], "ζ = 3/8*": [121, 125, 125, 204, 204, 207], "ζ = 1/2": [141, 141, 141, 208, 208, 208]}}, "density_of_states": {"bin_width_cm-1": 20, "percent_of_modes": [0, 1, 2, 6, 16, 14, 11, 3, 12, 11, 16, 8, 1]}, "mean_frequency_cm-1": 149, "mean_frequency_by_element_cm-1": {"Ir": 114, "Ga": 185}, "debye_temperature_of_the_mean_frequency_K": 287, "widest_gap_cm-1": 0, "zero_point_energy_meV_per_atom": 27.8, "vibrational_free_energy_meV_per_atom": {"50 K": 27, "100 K": 23, "200 K": 3, "298 K": -29, "600 K": -170, "1000 K": -416}, "vibrational_entropy_J_per_K_mol_atoms": {"50 K": 3.6, "100 K": 12.4, "200 K": 26.3, "298 K": 35.6, "600 K": 52.6, "1000 K": 65.2}, "isochoric_heat_capacity_J_per_K_mol_atoms": {"50 K": 8.0, "100 K": 17.1, "200 K": 22.5, "298 K": 23.8, "600 K": 24.6, "1000 K": 24.8}, "isochoric_specific_heat_at_298_K_J_per_g_K": 0.182, "mean_on_site_force_constant_N_per_m": {"Ir": 166, "Ga": 147}, "rms_displacement_along_one_axis_at_298_K_Å": {"Ir": 0.066, "Ga": 0.067}, "rms_displacement_along_one_axis_at_0_K_Å": {"Ir": 0.03, "Ga": 0.038}}, "ground_state": {"method": "r²SCAN", "program": "dft", "energy_above_hull_meV_per_atom": 11, "magnetic_order": "none"}, "notes_on_the_results": {"notes": ["The zone's boundary is listed only where a wave doubles the cell. The softest mode there has 100% of its kinetic energy on Ir, and moves the atoms mostly across the wavevector. Ir moves furthest.", "The spectrum has no gap wider than 6 cm⁻¹.", "The remaining notes are on the crystal's structure and ground state.", "The crystal lies 11 meV per atom above another structure of this formula, one built by analogy with a form of ZrIr, in space group C2/m."]}, "run_times": {"this_property": ["r²SCAN single point (2 atoms, 8,192 k-points): 9 s on 4 vCPUs (AMD EPYC).", "r²SCAN single point, 11 runs: from 16 s (4 atoms, 4,096 k-points) to 74 s (8 atoms, 2,048 k-points) on 16 vCPUs (AMD EPYC), summing to 7.2 min.", "phonopy, phonon spectrum and thermal properties from given force constants (2 atoms): 2 s on 4 vCPUs (AMD EPYC).", "phonopy, phonon density of states from given force constants (2 atoms): 2 s on 4 vCPUs (AMD EPYC).", "phonopy, phonon dispersion from given force constants (2 atoms): 2 s on 4 vCPUs (AMD EPYC).", "Together these used 1.9 vCPU-hours."]}}